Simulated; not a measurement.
{"formula": "BaSr2Ag2Sn2", "space_group": "R-3m", "property": "plasma frequency and Fermi velocity", "method": {"name": "r²SCAN", "program": "The DFT code and BoltzTraP2 26.3.1", "known_error": "In our tests on 28 metals, its plasma frequencies missed the measured ones by 13% in the median and were mostly too high, most of all in the magnets Fe and FeSn, at 1.7 and 2.6 times the measured."}, "notes": ["BoltzTraP2 interpolated the bands from 826 irreducible k-points. The sums over the Fermi surface are at 300 K, without spin–orbit coupling. The plasma frequency is Drude's, unscreened. All electrons are taken to have one mean free path λ, which isn't calculated. Correlations that make electrons heavier are left out."], "caution": "Some of these results are doubtful; see the notes after them.", "values": {"plasma_frequency_eV": 0.88, "rms_fermi_velocity_1e5_m_per_s": 3.0, "resistivity_times_mean_free_path_1e-16_ohm_m2": 202, "lowest_plasma_frequency_eV": 0.82, "highest_plasma_frequency_eV": 0.92, "resistivity_times_mean_free_path_along_best_axis_1e-16_ohm_m2": 192, "resistivity_times_mean_free_path_along_worst_axis_1e-16_ohm_m2": 223}, "structure": {"cell": {"a": 5.058, "c": 30.967}, "sites": [["Ba", "3a", 0, 0, 0], ["Sr", "6c", 0, 0, 0.1268], ["Ag", "6c", 0, 0, 0.408], ["Sn", "6c", 0, 0, 0.254]], "relaxed_in": "r²SCAN", "starting_structure": "a calculated one from the Alexandria database"}, "ground_state": {"method": "r²SCAN", "program": "dft", "energy_above_hull_meV_per_atom": 45, "magnetic_order": "none"}, "notes_on_the_results": {"notes": ["The plasma frequency is 0.92 eV in the ab plane and 0.82 along c, with a root mean square of 0.88. On their own k-mesh, these sums have 0.11 states per eV and atom at the Fermi level.", "The resistivity times λ is 192 × 10⁻¹⁶ Ω m² in the ab plane and 223 along c, with a harmonic mean of 202.", "In this method it has few carriers, whose number rests on a slight overlap of the bands, so these figures are only rough.", "The remaining notes are on the crystal's structure and ground state.", "The ground state's bands, in r²SCAN, touch or overlap only slightly, and that functional can close a real gap."]}, "run_times": {"this_property": ["r²SCAN single point with band energies (7 atoms, 242 k-points, bands at 48 k-points): 16 s on 4 vCPUs (Intel Xeon).", "r²SCAN single point with band energies, 6 runs (7 atoms, 242 k-points): from 11 s (bands at 132 k-points) to 22 s (bands at 320 k-points) on 16 vCPUs (AMD EPYC), summing to 1.8 min.", "BoltzTraP2, band interpolation and Boltzmann transport, 4 runs (7 atoms, 5 bands): from 3 s (48 irreducible k-points) to 7 s (826 irreducible k-points) on 4 vCPUs (AMD EPYC), summing to 16 s.", "Together these used 31 vCPU-minutes."]}}